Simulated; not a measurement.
{"formula": "NaScP2O7", "space_group": "P2_1/c", "property": "effective masses", "method": {"name": "r²SCAN without spin–orbit coupling or phonons, as the bare bands' conductivity masses, averaged over each edge's carriers at 300 K", "program": "The DFT code and BoltzTraP2 26.3.1"}, "notes": ["A carrier's mass is the harmonic mean over directions.", "The distance to the next band is the least at one k-point, among the states within 0.1 eV of the edge.", "A density-of-states mass gives the effective density of states at 300 K, and can lie under the conductivity mass where a band isn't parabolic.", "Coordinates of k are in the reciprocal axes of the conventional cell.", "The remaining notes are on the crystal's structure and ground state.", "The gap in r²SCAN is typically 20 to 30% too narrow, by our tests."], "caution": "Some of these results are doubtful; see the notes after them.", "values": {"electron_mass_mₑ": 18, "electron_masses_by_direction_mₑ": {"at 11° from the normal to the ab plane": 13, "along b": 18, "at 11° from a": 27}, "electron_density_of_states_mass_mₑ": 14, "effective_density_of_conduction_states_at_300_K_per_cm3": 1.3e+21, "conduction_bottom_at": "near k = (0, 0.14, 0)", "distance_to_the_next_conduction_band_eV": 0.0, "hole_mass_mₑ": 3.8, "hole_masses_by_direction_mₑ": {"along b": 2.4, "at 11° from a": 3.8, "at 11° from the normal to the ab plane": 8.9}, "hole_density_of_states_mass_mₑ": 3.7, "effective_density_of_valence_states_at_300_K_per_cm3": 1.8e+20, "valence_top_at": "Γ", "distance_to_the_next_valence_band_eV": 0.0}, "structure": {"cell": {"a": 8.863, "b": 5.292, "c": 13.38, "beta": 115.68}, "sites": [["Na", "4e", 0.0472, 0.23, 0.1912], ["Sc", "4e", 0.239, 0.2382, 0.9723], ["P", "4e", 0.1804, 0.7225, 0.1166], ["P", "4e", 0.3318, 0.7454, 0.3525], ["O", "4e", 0.0244, 0.7239, 0.6342], ["O", "4e", 0.1879, 0.0546, 0.5885], ["O", "4e", 0.2008, 0.5996, 0.5355], ["O", "4e", 0.2258, 0.5399, 0.865], ["O", "4e", 0.2459, 0.0079, 0.8456], ["O", "4e", 0.3354, 0.7178, 0.7341], ["O", "4e", 0.4885, 0.2448, 0.5633]], "relaxed_in": "r²SCAN", "starting_structure": "a measured one from the Crystallography Open Database"}, "ground_state": {"method": "r²SCAN", "program": "dft", "energy_above_hull_meV_per_atom": 0, "magnetic_order": "none"}, "notes_on_the_results": {"on_the_method": {"known_error": "We have no test on bands as narrow as its electrons' and holes', whose masses depend strongly on the functional, and whose real carriers often hop as small polarons."}}, "run_times": {"this_property": ["r²SCAN single point with band energies, 6 runs (44 atoms, 18 k-points): from 7 s (bands at 1 k-point) to 86 s (bands at 320 k-points) on 16 vCPUs (AMD EPYC), summing to 4.6 min.", "BoltzTraP2, band interpolation and Boltzmann transport (44 atoms, 22 bands, 247 irreducible k-points): 6 s on 4 vCPUs (AMD EPYC).", "Together these used 74 vCPU-minutes."]}}